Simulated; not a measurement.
{"subject": "Diffusion of one Co adatom on bare TiN(100)", "series": ["Adatoms on bare TiN(100), in which the adatom changes", "Co adatoms on bare faces of compounds and semiconductors, in which the substrate changes"], "substrate": "The cell has Ti₃₆N₃₆ and one adatom, in 8.96 × 8.96 Å at 90°, and is 21.9 Å high. The slab was cut from the bulk crystal, with 4 atomic layers. The lowest 2 are held at the bulk's places. Its lattice constants are r²SCAN+rVV10's. The clean slab was relaxed in each semilocal method, also from one random shake, which found nothing lower by over 0.02 eV.", "method": {"r²SCAN+rVV10": "Plane-wave PAW in the DFT code, with a cutoff of 510 eV (the middle of a smooth one), 4 × 4 k-points shifted off Γ, Gaussian smearing of 0.15 eV extrapolated to zero, and a dipole correction. Spin is collinear, with a free moment. Each site and saddle is converged to 0.03 eV/Å on DFT's own forces, and each saddle's DFT curvature along its path is negative or nearly zero, unless a doubt says otherwise. Forces had an SCF tolerance of 1e-6 eV an atom, which is looser than the default. Each energy had the default, and the program's search for lower electronic states.", "rev-vdW-DF2": "Converged in the same way in the same cell, with a cutoff of 510 eV. Its points began at r²SCAN+rVV10's, and it had no search of its own for other sites or paths.", "RPBE": "Converged in the same way in the same cell, with a cutoff of 510 eV. Its points began at r²SCAN+rVV10's, and it had no search of its own for other sites or paths.", "search": "The learned potential PET-OMat-S v1.0.0, corrected to this case's 13 r²SCAN+rVV10 points, proposed the structures. From 6 unlike places it found 1 site and traced 1 path between sites. Exchange with the surface's atoms isn't covered. Every energy here is DFT's, but which sites a saddle joins, and the stability of each point in other directions, rest on that corrected potential.", "left_out": "The energies have no zero-point or thermal part, and no spin–orbit coupling. The cell is neutral, and the surface has no defects but those named."}, "known_errors": ["Against 87 measured barriers on flat faces, mostly of metals, r²SCAN+rVV10's median error is 26% (0.08 eV), more often too high than too low, which misses our mark of 20%. Between cases that share an adatom or a substrate and differ by over 0.1 eV, it has the right order in 169 of 186 pairs, with a mean error of 47% of the mean difference. The measurements have errors too, and those of different laboratories sometimes differ severalfold. Only 9 of them aren't on metals (Ge(001), Si(001), TiO2(110), graphene), and there the median error is 31% (0.09 eV), or 26% in PBEsol.", "Against 26 measured adsorption energies of metal atoms, nearly all on metals, r²SCAN+rVV10's median error is 26% (0.53 eV; always guessing the measured median gives 15%), and it binds too strongly in 21. That misses our mark of 10%.", "A harder search from other starts, begun on another potential, was made for 19 random cases of this sort (4 slower ones, on the less symmetric faces above all, had not ended, and may do worse). It changed 1 of 18 barriers by over 0.03 eV (+0.12 eV), and 3 more had a value in only one of the searches. Rearranged structures are only met by chance, and it met one over 0.1 eV below the usual search's lowest in 4 of those cases. In one its lowest site was 0.1 eV (3%) lower.", "Thicker or wider slabs of this sort weren't tried with an adatom."], "meanings": "An adsorption energy is from the clean slab and the free atom, and is negative where the atom binds. A barrier for hopping is the highest saddle on the lowest route that was found from the adatom's lowest site to a copy of it, less that site's energy. A structure counts as rearranged, and not as a site, if an atom of the slab has left its place, or if the adatom lies over 2 Å below where it would touch the slab from above (by covalent radii).", "doubts": ["Some of these results are doubtful; see the notes after them."], "energies_eV": {"barrier for hopping, in the easiest direction": {"r²SCAN+rVV10": 0.233, "rev-vdW-DF2": 0.199, "RPBE": 0.239}, "adsorption energy": {"r²SCAN+rVV10": -2.31, "rev-vdW-DF2": -2.702, "RPBE": -1.846}}, "agreement_between_methods": ["The barrier for hopping spans 0.040 eV among these 3 methods, or 18% of their mean size.", "The adsorption energy spans 0.856 eV among these 3 methods, or 37% of their mean size.", "They agree on the sign of each energy that more than one of them gives."], "rates_per_second": {"about": "At 25, 100, 250 and 400 °C, for crossing one copy of that saddle from the site that its barrier counts from, by transition-state theory with no tunnelling or recrossing. Every method takes r²SCAN+rVV10's prefactors, which treat the adatom alone, on a held slab, as a quantum harmonic oscillator. The prefactors haven't been checked against measurements, and an error of 0.1 eV in a barrier changes a rate 49-fold at 25 °C and 5.6-fold at 400 °C.", "hopping, in the easiest direction": {"prefactor": "1.8e12, 1.8e12, 1.8e12, 1.8e12 (from vibrations of 2.0, 2.0 and 6.3 THz at the site, and 3.7 and 3.7 THz across the saddle)", "r²SCAN+rVV10": "2.1e8, 1.3e9, 1.0e10, 3.2e10", "rev-vdW-DF2": "7.9e8, 3.7e9, 2.2e10, 5.8e10", "RPBE": "1.7e8, 1.1e9, 9.0e9, 2.9e10", "fastest_over_slowest": "4.7, 3.5, 2.4, 2"}}, "routes_in_r²SCAN+rVV10": {"barrier for hopping, in the easiest direction": "Routes of this height span the whole plane. On the corrected potential one of them has 1 move, of 3.0 Å, and advances by (-3.0, 0.0) Å."}, "sites_and_saddles_in_r²SCAN+rVV10": {"lowest site": {"nearest_neighbours_A": "1 N at 1.89, 4 Ti at 2.83", "height_over_the_clean_slab's_outermost_atom_A": 1.75, "most_displaced_atom_of_the_slab": "N, by 0.14 Å", "adatom's_Bader_charge_e": -0.22, "adatom's_Hirshfeld_moment_muB": 2.41, "cell's_moment_muB": 2.44, "change_in_the_work_function_eV": 0.86, "atoms_around_the_adatom_A": "Co 0.00 0.00 0.00; N 0.00 0.00 -1.89; Ti -1.51 1.51 -1.85; Ti -1.51 -1.51 -1.85; Ti 1.51 1.51 -1.85; Ti 1.51 -1.51 -1.85; N -3.00 0.00 -1.77; N 0.00 3.00 -1.77; N 0.00 -3.00 -1.77; N 3.00 0.00 -1.77; Ti 0.00 0.00 -3.90"}, "saddle of the hop": {"energy_over_the_lowest_site_eV": 0.233, "nearest_neighbours_A": "2 N at 2.26, 2 Ti at 2.37", "height_over_the_clean_slab's_outermost_atom_A": 1.69, "most_displaced_atom_of_the_slab": "Ti, by 0.10 Å", "adatom's_Bader_charge_e": -0.12, "adatom's_Hirshfeld_moment_muB": 2.17, "cell's_moment_muB": 2.19, "change_in_the_work_function_eV": 0.7, "adatom's_rough_share_of_the_motion_along_the_path": 0.99, "atoms_around_the_adatom_A": "Co 0.00 0.00 0.00; N 1.51 0.00 -1.69; N -1.51 0.00 -1.69; Ti 0.00 1.57 -1.78; Ti 0.00 -1.57 -1.78; N 1.49 3.00 -1.70; N 1.49 -3.00 -1.70; N -1.50 3.00 -1.70; N -1.50 -3.00 -1.70; Ti 3.00 1.50 -1.84; Ti 3.00 -1.50 -1.84; Ti -3.00 1.50 -1.84; Ti -3.00 -1.50 -1.84; Ti 1.48 0.00 -3.83; Ti -1.48 0.00 -3.83; N 0.00 1.49 -3.83; N 0.00 -1.50 -3.83"}}, "clean_surface": {"work_function_eV": {"r²SCAN+rVV10": 2.79, "rev-vdW-DF2": 3.18, "RPBE": 2.71}, "top_layer's_d_band_centre_from_the_Fermi_level_eV": {"r²SCAN+rVV10": {"Ti": 0.83}}}, "free_atom": {"moment_muB": {"r²SCAN+rVV10": 3.0, "rev-vdW-DF2": 3.0, "RPBE": 3.0}}, "notes_on_the_results": {"doubts": ["For the clean slab, the program warned in r²SCAN+rVV10 that it couldn't rule out a lower magnetic state.", "For the lowest site and saddle of the hop, the program warned in RPBE that some electron density remains in the middle of the vacuum.", "The methods give the adatom unlike spins at its lowest site, with 2.4 μB in r²SCAN+rVV10, 1.4 μB in rev-vdW-DF2 and 1.8 μB in RPBE."]}, "run_times": ["r²SCAN+rVV10 relaxation of a clean slab (72 atoms): 568 s on 16 vCPUs (AMD EPYC).", "search for sites and paths on the learned potential PET-OMat-S v1.0.0 (73 atoms): 67 s on 8 vCPUs (AMD EPYC).", "r²SCAN+rVV10 single points that steer the search in the DFT code, 3 runs (73 atoms): 291 to 1,082 s each on 16 vCPUs (AMD EPYC, AMD EPYC 9755, Intel Xeon 6975P-C).", "search for sites and paths on the learned potential PET-OMat-S v1.0.0, corrected to the DFT points so far, 3 runs (73 atoms): 62 to 186 s each on 8 vCPUs (AMD EPYC, Intel Xeon).", "r²SCAN+rVV10 points that settle a minimum, and its search for lower states, in the DFT code (73 atoms): 851 s on 16 vCPUs (Intel Xeon).", "r²SCAN+rVV10 points that settle a saddle, and its search for lower states, in the DFT code (73 atoms): 2,074 s on 16 vCPUs (Intel Xeon).", "r²SCAN+rVV10 single point of a clean slab, with the search for lower states, in the DFT code (72 atoms): 603 s on 16 vCPUs (AMD EPYC).", "r²SCAN+rVV10 states of a free atom in the DFT code (1 atoms): 152 s on 8 vCPUs (AMD EPYC).", "r²SCAN+rVV10 single points for the adatom's vibrations in the DFT code, 2 runs (73 atoms): 680 to 1,511 s each on 16 vCPUs (AMD EPYC, AMD EPYC 9755).", "rev-vdW-DF2 relaxation of a clean slab, 2 runs (72 atoms): 22 to 269 s each on 16 vCPUs (AMD EPYC).", "rev-vdW-DF2 single point of a clean slab, with the search for lower states, in the DFT code (72 atoms): 230 s on 16 vCPUs (AMD EPYC).", "rev-vdW-DF2 states of a free atom in the DFT code (1 atoms): 67 s on 8 vCPUs (AMD EPYC).", "rev-vdW-DF2 points that settle a minimum, and its search for lower states, in the DFT code (73 atoms): 778 s on 16 vCPUs (Intel Xeon).", "rev-vdW-DF2 points that settle a saddle, and its search for lower states, in the DFT code (73 atoms): 2,948 s on 16 vCPUs (Intel Xeon).", "RPBE relaxation of a clean slab, 2 runs (72 atoms): 26 to 219 s each on 16 vCPUs (AMD EPYC).", "RPBE single point of a clean slab, with the search for lower states, in the DFT code (72 atoms): 207 s on 16 vCPUs (AMD EPYC).", "RPBE states of a free atom in the DFT code (1 atoms): 26 s on 8 vCPUs (AMD EPYC).", "RPBE points that settle a minimum, and its search for lower states, in the DFT code (73 atoms): 850 s on 16 vCPUs (Intel Xeon).", "RPBE points that settle a saddle, and its search for lower states, in the DFT code (73 atoms): 1,298 s on 16 vCPUs (Intel Xeon)."]}